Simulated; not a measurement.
{"formula": "CuGa3P2Se2", "space_group": "P-4m2", "property": "Seebeck coefficient against doping and temperature", "of": {"carriers": "holes"}, "method": {"name": "Boltzmann equation at a constant relaxation time, on r²SCAN's bands with spin–orbit coupling", "program": "The DFT code and BoltzTraP2 26.3.1", "known_error": "In our tests on 18 doped crystals with gaps under 1 eV in r²SCAN, it missed 76 measured coefficients by 24 μV/K in the median, and nine in ten by under 100. Our checks add no k-points between the lines that a note describes, so a value can occasionally be off by several times what they show, above all where many bands cross near an edge, as in a supercell."}, "notes": ["Each mass is that of one parabolic band with as many holes and the same conductivity or Seebeck coefficient. Those are of the holes alone, and count the undoped crystal's own among them.", "The values without an axis are for grains of all orientations side by side.", "While one sign of carrier conducts, the coefficient depends on how the relaxation time changes with energy, and not on its length. The second set of values has scattering in proportion to the density of states, which in doped crystals missed measurements by more, nearly always falling short, and sometimes had the wrong sign.", "Doping only moves the Fermi level in the static crystal's bands, which is crude at 10²¹ per cm³. Phonon drag and polarons are left out, and whether the crystal can be so doped or so heated isn't calculated.", "The remaining notes are on the crystal's structure and ground state.", "r²SCAN puts Cu's and Ag's filled d levels too high, so such a compound's gap is typically 0.6 to 1.1 eV too narrow, and can close."], "caution": "Some of these results are doubtful; see the notes after them.", "structure": {"cell": {"a": 3.884, "c": 11.143}, "sites": [["Cu", "1a", 0, 0, 0], ["Ga", "1d", 0, 0, 0.5], ["Ga", "2f", 0.5, 0.5, 0.2578], ["P", "2g", 0, 0.5, 0.3783], ["Se", "2g", 0, 0.5, 0.8745]], "relaxed_in": "r²SCAN", "starting_structure": "a calculated one, made by putting other elements into a structure from the Materials Project or the Crystallography Open Database and relaxing it with the learned potential PET-OMat"}, "values": {"net_doping_per_cm3": [1e+18, 1e+19, 1e+20, 1e+21], "seebeck_coefficient_microvolt_per_K": {"300 K": [557, 362, 187, 80], "600 K": [683, 486, 294, 132], "900 K": [143, 530, 347, 163]}, "seebeck_coefficient_with_scattering_by_density_of_states_microvolt_per_K": {"300 K": [436, 247, 96, 32], "600 K": [552, 382, 198, 88], "900 K": [-458, 279, 274, 130]}, "seebeck_coefficient_by_axis_microvolt_per_K": {"a": {"300 K": [563, 369, 194, 86], "600 K": [692, 496, 304, 138], "900 K": [212, 539, 354, 166]}, "c": {"300 K": [530, 335, 155, 19], "600 K": [626, 430, 237, 73], "900 K": [-180, 457, 292, 119]}}, "conductivity_over_relaxation_time_1e18_per_ohm_m_s": {"300 K": [0.038, 0.38, 3.5, 24], "600 K": [0.028, 0.28, 2.7, 22], "900 K": [0.047, 0.24, 2.3, 21]}, "conductivity_over_relaxation_time_by_axis_1e18_per_ohm_m_s": {"a": {"300 K": [0.046, 0.46, 4.3, 32], "600 K": [0.036, 0.36, 3.5, 31], "900 K": [0.058, 0.32, 3.1, 29]}, "c": {"300 K": [0.023, 0.23, 2.0, 7.1], "600 K": [0.012, 0.12, 1.1, 5.8], "900 K": [0.025, 0.08, 0.74, 5.0]}}, "undoped_seebeck_coefficient_microvolt_per_K": {"600 K": -516, "900 K": -370}, "undoped_seebeck_coefficient_with_scattering_by_density_of_states_microvolt_per_K": {"600 K": -666, "900 K": -443}, "undoped_seebeck_coefficient_by_axis_microvolt_per_K": {"a": {"600 K": -465, "900 K": -332}, "c": {"600 K": -656, "900 K": -486}}, "undoped_conductivity_over_relaxation_time_1e18_per_ohm_m_s": {"600 K": 0.002, "900 K": 0.062}, "undoped_conductivity_over_relaxation_time_by_axis_1e18_per_ohm_m_s": {"a": {"600 K": 0.0022, "900 K": 0.07}, "c": {"600 K": 0.0016, "900 K": 0.045}}, "undoped_carriers_of_each_sign_per_cm3": {"600 K": 1.1e+16, "900 K": 4.4e+17}, "fermi_level_below_the_valence_band_top_eV": {"300 K": [-0.09, -0.03, 0.05, 0.16], "600 K": [-0.26, -0.14, -0.02, 0.14], "900 K": [-0.45, -0.28, -0.1, 0.11]}, "conductivity_mass_in_electron_masses": {"300 K": [0.74, 0.74, 0.8, 1.2], "600 K": [0.99, 1.0, 1.0, 1.3], "900 K": [1.2, 1.2, 1.2, 1.4]}, "seebeck_mass_in_electron_masses": {"300 K": [1.6, 1.7, 1.8, 2.8], "600 K": [2.2, 2.2, 2.3, 2.6], "900 K": [2.3, 2.3, 2.3, 2.3]}, "highest_power_factor_over_relaxation_time_1e10_W_per_m_K2_s": {"300 K": 15, "600 K": 39, "900 K": 55}, "doping_at_that_power_factor_per_cm3": {"300 K": 8e+20, "600 K": 8e+20, "900 K": 9e+20}, "seebeck_coefficient_at_that_power_factor_microvolt_per_K": {"300 K": 87, "600 K": 146, "900 K": 169}, "with_a_coefficient_of_at_least_100_microvolt_per_K": {"highest_power_factor_over_relaxation_time_1e10_W_per_m_K2_s": {"300 K": 15}, "doping_at_that_power_factor_per_cm3": {"300 K": 5e+20}, "seebeck_coefficient_at_that_power_factor_microvolt_per_K": {"300 K": 100}}, "gap_of_these_bands_eV": 0.83}, "ground_state": {"method": "r²SCAN", "program": "dft", "energy_above_hull_meV_per_atom": 8, "magnetic_order": "none"}, "notes_on_the_results": {"notes": ["The undoped crystal's own electrons and holes change the coefficient by 10 μV/K or more up to 10¹⁹ per cm³ at 900 K, and the second set's often at heavier doping and lower temperature too. Those values hang on the gap, and on giving electrons and holes the same relaxation time. r²SCAN usually makes a gap too narrow. HSE06 gives these bands a gap of 1.53 eV.", "The bands have a gap of 0.83 eV, against a gap of 0.85 eV without spin–orbit coupling.", "Within 0.3 eV of their top, the valence bands have maxima at Γ (one valley) and at Γ (one valley, 0.04 eV lower).", "The sums count the calculated bands' states within 1.2 eV of the band edges, with BoltzTraP2's limit on the Fermi function's argument (fd._FD_XMAX) set to 60. For the second set, our script finds the mean squared velocity at each energy in bins of 0.005 meV, on up to eight randomly shifted k-meshes.", "BoltzTraP2 interpolated the bands from 937 k-points that symmetry leaves distinct, and misses further points near the edges by about 1 meV. The crystal's lattice planes lie up to 11.1 Å apart, so each k-point near a band edge was put on a line of 16 across the zone, at right angles to those planes. As a check, the sums were repeated with lines of half as many, and with a Fourier series that is smoother from one line to the next, each time with other random shifts. That changes the given tables of Seebeck coefficients and conductivities by 1% or less, with a coefficient's size taken as at least 86 μV/K and at most 500.", "The undoped values hang on the gap, and the coefficient above all on the assumption that electrons and holes have the same relaxation time. At 600 K they hold only for a perfect crystal, since a real one's defects can outnumber so few carriers. At 300 K so few carriers cross the gap that they aren't given.", "The highest power factor is sought among the dopings of 10¹⁷ to 10²¹ per cm³ that give the coefficient the carriers' own sign, and leave the Fermi level within 0.5 eV of the gap. At 300 K its coefficient is under 100 μV/K in size, so the carriers' own conduction of heat would leave a poor thermoelectric."]}, "run_times": {"this_property": ["r²SCAN+SOC single point with band energies, 4 runs (8 atoms, 128 k-points): from 15 s (bands at 20 k-points) to 44 s (bands at 148 k-points) on 16 vCPUs (AMD EPYC), summing to 1.8 min.", "r²SCAN+SOC single point with band energies, 3 runs (8 atoms, 128 k-points): from 5.7 min (bands at 220 k-points) to 7.0 min (bands at 221 k-points) on 4 vCPUs (Intel Xeon), summing to 19 min.", "BoltzTraP2, band interpolation and Boltzmann transport, 3 runs (8 atoms, 12 bands): from 40 s (540 irreducible k-points) to 55 s (937 irreducible k-points) on 4 vCPUs (AMD EPYC), summing to 2.2 min.", "BoltzTraP2, band interpolation and search for valleys (8 atoms, 12 bands, 281 irreducible k-points): 11 s on 4 vCPUs (AMD EPYC).", "Together these used 1.9 vCPU-hours."]}}